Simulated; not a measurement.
{"formula": "Ca4AsNTe", "space_group": "Cmcm", "property": "large polarons", "method": {"name": "r²SCAN+rVV10, by Fröhlich's model and Feynman's solution of it, from the band masses, the Born charges and the vibrations at Γ, with the response to a field in r²SCAN", "program": "dft", "known_error": "In our tests on six simple semiconductors and halides, the electrons' coupling lay within 20% of the value that follows from measurements in five (listed by Devreese, arXiv:cond-mat/0004497) and was half of it in CuCl (whose measured phonon we took from memory), and holes, edges of d or f bands and compounds of Pb, Bi or Po weren't tested."}, "notes": ["Spin–orbit coupling is left out. Where an edge is made of the levels of As or Te, other than s levels, it can change that carrier's mass severalfold, and the other values change with the mass.", "Masses are in electron masses, at the polar phonons' energy from each band edge, and α is the Fröhlich coupling. The model leaves out short-range forces, which can trap a carrier whatever its α.", "Here k is in the reciprocal vectors of the cell that is given.", "The remaining notes are on the crystal's structure and ground state.", "Without spin–orbit coupling, a narrow gap in r²SCAN+rVV10 of a compound of Sb, Te, Hg or Tl can be too wide as well as too narrow."], "caution": "Some of these results are doubtful; see the notes after them.", "structure": {"cell": {"a": 6.635, "b": 15.467, "c": 6.642}, "sites": [["Ca", "4c", 0, 0.0831, 0.25], ["Ca", "4c", 0, 0.4031, 0.25], ["Ca", "8d", 0.25, 0.25, 0], ["As", "4c", 0, 0.8872, 0.25], ["N", "4c", 0, 0.2505, 0.25], ["Te", "4c", 0, 0.6042, 0.25]], "relaxed_in": "r²SCAN+rVV10", "starting_structure": "a calculated one from the Alexandria database"}, "values": {"electron_frohlich_coupling": 1.35, "electron_polaron_binding_meV": 41, "electron_polaron_mass_m_e": 0.44, "hole_frohlich_coupling": 1.46, "hole_polaron_binding_meV": 44, "hole_polaron_mass_m_e": 0.58, "mean_longitudinal_polar_phonon_meV": 29}, "ground_state": {"method": "r²SCAN+rVV10", "program": "dft", "energy_above_hull_meV_per_atom": 8, "magnetic_order": "none"}, "notes_on_the_results": {"notes": ["ε∞ is 7.03 and ε₀ is 23.9, and 1/ε∞ − 1/ε₀, as a mean over directions, is 0.0995. The longitudinal polar modes that screen most lie between 8 and 60 meV. One mean stands for them only roughly.", "Electrons, at the zone-boundary point k = (0, 1, 0): the conductivity mass is 0.33, and α uses ⟨√m⟩² = 0.37. Summed over the polar modes, α is 1.35, and with a mean phonon of 30 meV the length √(ħ/2mω) is 18.7 Å. The polaron is bound by 40.8 meV, and its mass is 0.44. With the band's anisotropy, the coupling is taken to add to the polaron's mass as α = 1.54 would in a round band. By direction and band, the masses run from about 0.25 to 1.0 or more, so one mass stands for them only roughly.", "Holes, at Γ: the conductivity mass is 0.43, and α uses ⟨√m⟩² = 0.42, over 2 bands. Summed over the polar modes, α is 1.46, and with a mean phonon of 30 meV the length √(ħ/2mω) is 17.5 Å. The polaron is bound by 43.9 meV, and its mass is 0.58. By direction and band, the masses run from about 0.17 to 0.79 or more, so one mass stands for them only roughly.", "With so narrow a calculated gap, ε∞ and a light band's mass can be far off, and the polarons' values with them."]}, "run_times": {"this_property": ["r²SCAN+rVV10 finite-difference Γ-point phonons with their ground state, 2 runs (14 atoms): 1.8 min (72 k-points) and 5.8 min (288 k-points) on 16 vCPUs (AMD EPYC).", "r²SCAN DFPT permittivity and Born charges with their ground state (14 atoms, 72 k-points, 6×6×6 k-mesh for the density and further k-points of its own for the field's response): 90 s on 16 vCPUs (AMD EPYC).", "r²SCAN+rVV10 single point with band energies, 2 runs (14 atoms, 36 k-points, bands at 56 k-points): 13 to 14 s each on 16 vCPUs (AMD EPYC).", "Together these used 2.5 vCPU-hours."]}}